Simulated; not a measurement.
{"formula": "MnZr(BO3)2", "space_group": "R-3", "property": "magnetocrystalline anisotropy and orbital moments", "method": {"name": "r²SCAN with spin–orbit coupling, in the projected form, by second variation", "program": "dft", "known_error": "On insulators with first-row d³ or high-spin d⁵ ions in our tests, it missed the measured anisotropy by up to 0.35 meV per magnetic atom. On eight of those in the DFT code, second variation missed by up to 0.13 meV, which was half of that crystal's measured value, and gave the wrong sign for one with a tiny anisotropy. r²SCAN has no unique form for spins that can tilt. On 60 random magnets with small cells, in the DFT code but with older PAW data and coarser k-meshes, the spin–orbit part in its multicollinear form, which we trust less, differed from the projected form's by a median of 21%, and had the other sign for 6. In the projected form, second variation came within 10% of self-consistent runs for 56 of the 58 of those that had both."}, "notes": ["Spin–orbit coupling is added to the collinear state by second variation. In r²SCAN the spin moments within atomic spheres are Mn ±4.31 μB. This calculation leaves out the U, so its moments and gap differ from the ground state's. Without spin–orbit coupling, and on a rough k-mesh, the gap is about 3.1 eV.", "The anisotropy is for 0 K, and includes the dipolar energy.", "The remaining notes are on the crystal's structure and ground state.", "In our tests on oxides of divalent Mn or Ni, the gap in r²SCAN with a U was mostly too narrow, by up to 1.8 eV.", "r²SCAN+U can choose the wrong magnetic order, or give one to a crystal that really has none."], "caution": "Some of these results are doubtful; see the notes after them.", "structure": {"cell": {"a": 4.829, "c": 15.471}, "sites": [["Mn", "3a", 0, 0, 0], ["Zr", "3b", 0, 0, 0.5], ["B", "6c", 0, 0, 0.2487], ["O", "18f", 0.0137, 0.2917, 0.2478]], "relaxed_in": "r²SCAN+U (U = 1.7 eV on Mn)", "starting_structure": "a calculated one from the Open Quantum Materials Database"}, "values": {"anisotropy_constant_MJ_per_m3": 0.016, "anisotropy_energy_meV_per_magnetic_atom": 0.01, "easy_axis": "[−0.01 1 0.02]", "hard_axis": "[1 0.50 0.06]", "direction_is_clear_of_the_known_error": false}, "ground_state": {"method": "r²SCAN+U", "program": "dft", "energy_above_hull_meV_per_atom": 9, "magnetic_order": "antiferromagnetic"}, "notes_on_the_results": {"notes": ["In the calculated order, spins are opposed in 2/3 of the Mn–Mn pairs at 4.83 Å and in 1/3 at 5.86 Å. The real crystal's pattern can be another.", "The easiest direction comes out as [−0.01 1 0.02]. Spins along [−0.77 −0.60 1] cost 0.0101 meV per magnetic atom more, and along [1 0.50 0.06], the hardest, 0.0673. The barrier between the first two is K = 0.0155 MJ/m³. K is less than semilocal functionals usually miss by in an insulator, so which direction is easier isn't settled. The order has less symmetry than the crystal, and this is for the domain whose spins are reversed by the shortest step along [110] and kept by that along b.", "In meV per magnetic atom, the energy along [−0.77 −0.60 1] less that along [−0.01 1 0.02] is made of +0.0037 from spin–orbit coupling in second variation and +0.0064 from the dipolar fields between the atoms (without a sample's shape). Half the change in each element's spin–orbit energy is Mn −0.0007, Zr +0.0032, B +0.0001, O +0.0009. That splits what two elements cause together equally between them, and would add up to the first part if second order were exact.", "Orbital moments projected on orthogonalised (Löwdin) atomic orbitals are all under 0.002 μB.", "The dipolar part is summed over the spin density of the run without spin–orbit coupling. It leaves out each atom's field on itself, taking an atom to be all the points that lie nearest to it. With touching spheres as the atoms, it would be +0.0088 meV per magnetic atom, in place of +0.0064.", "In its projected form, r²SCAN sees the spin density only along the direction that is being tested, so a tilt of the spins away from that direction has no exchange field.", "The finest k-mesh has 384 points, with a smearing of 0.05 eV. The directions are compared by their free energies at that smearing. The PAW data and the cutoff, of 594 eV, are the defaults of the DFT code."]}, "run_times": {"this_property": ["r²SCAN single point (20 atoms, 48 k-points, spin-polarised): 48 s on 4 vCPUs (Intel Xeon).", "NumPy and SciPy, dipolar sum over the spin density: 20 s on 4 vCPUs (Intel Xeon).", "r²SCAN single point with force-theorem magnetic anisotropy, continued from the converged state, 2 runs (20 atoms, 48 k-points, spin-polarised): 93 s and 7.2 min (384-point k-mesh for the non-self-consistent bands) on 4 vCPUs (Intel Xeon).", "Together these used 40 vCPU-minutes."]}}